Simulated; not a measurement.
{"formula": "VMn5Ru6", "space_group": "Cmmm", "property": "magnetic ground state among collinear orders", "method": {"name": "r²SCAN", "program": "dft", "known_error": "On metals of V to Ni other than oxides and halides in our tests, it told rightly whether a magnet has a net moment or is an antiferromagnet in 82 of 96, made strong magnets' net moments 14% too large on average, and gave moments to 13 of 22 that have no magnetic order. Its competing phases and elements may have used any of our builds. Put on one zero, their energies agreed within 0.13 meV per atom in nine of ten, but about one magnetic run in fifty ended in another state."}, "notes": ["The moments are spins alone, and a site's is that within a sphere whose radius is about 0.4 of its atom's shortest bond.", "A label such as Mn1 counts that element's sites, in the structure's order.", "The polarisation is averaged over about 0.1 eV.", "Moments that are too large can reverse the polarisation's sign, as they do in iron.", "In our tests r²SCAN made most magnetic metals' net moments too large, a few by over half. A weak moment can be several times too large, and even a large one may not be real.", "r²SCAN's large moments on Mn made several metals' volumes over 5% too large in our tests."], "caution": "Some of these results are doubtful; see the notes after them.", "structure": {"cell": {"a": 4.235, "b": 12.696, "c": 5.998}, "sites": [["V", "2a", 0, 0, 0], ["Mn", "2d", 0, 0, 0.5], ["Mn", "4i", 0, 0.3318, 0], ["Mn", "4j", 0, 0.3339, 0.5], ["Ru", "4l", 0, 0.5, 0.245], ["Ru", "8n", 0, 0.1649, 0.248]], "relaxed_in": "r²SCAN", "starting_structure": "a calculated one from the Alexandria database"}, "values": {"magnetic_order": "ferromagnetic", "kind_of_order_is_decided_in_this_method": true, "net_moment_μB_per_formula_unit": 16.75, "magnetisation_T": 1.21, "site_moments_μB": {"V": 0.37, "Mn1": 3.5, "Mn2": 3.42, "Mn3": 3.48, "Ru1": -0.2, "Ru2": -0.13}, "spin_polarisation_at_fermi_level_percent": 69, "list_of_orders": [{"order": "parallel spins", "energy_meV_per_magnetic_atom": 0}, {"order": "spins opposed in all of the Mn2–Mn2 pairs at 2.97 Å, all of the Mn1–Mn3 pairs at 2.99 Å and none of the Mn2–Mn3 pairs at 3.00 Å", "energy_meV_per_magnetic_atom": 41}, {"order": "spins opposed in all of the Mn2–Mn2 pairs at 2.97 Å, none of the Mn1–Mn3 pairs at 2.99 Å and none of the Mn2–Mn3 pairs at 3.00 Å", "energy_meV_per_magnetic_atom": 41}]}, "ground_state": {"method": "r²SCAN", "program": "dft", "energy_above_hull_meV_per_atom": 0}, "notes_on_the_results": {"notes": ["By their coarse meshes of k-points, the list's energies can be several meV off.", "This is the lowest state found from 29 collinear starts. The list's distances and energies, per Mn, are from rougher runs with fewer k-points, on the structure relaxed from parallel spins. With the two compared states relaxed and with the full k-points, the best other state lies 33 meV per Mn higher. The list leaves out further states, from +49 up."]}}